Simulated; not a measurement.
{"formula": "La3Ni4Ga2", "space_group": "C2/m", "property": "orbital make-up of the electronic states", "method": {"name": "r²SCAN, with Löwdin's projections of the states", "program": "our DFT code", "known_error": "In our tests on 61 crystals, our DFT code and VASP agreed within 0.05 eV on a centre and 1 point on a share nine times in ten, but another choice of orbitals often changes a share by 10 to 60% of itself, and typically moves a centre by 0.1 eV, or by 0.3 for an early metal's d and 0.7 for a metal's p."}, "notes": ["Our DFT code projects the states on free atoms' orbitals, made orthogonal by Löwdin's method, and our own script averages over energy, so counts and shares are approximate.", "A shell's centre is the mean energy of the middle 80% of its filled states, over all its element's atoms, and its marks are the means around their 10% and 90% points. Its count includes its share of the bonds, so a formally empty shell has one too.", "Energies are from the Fermi level, and states are counted down to −12 eV, or −17 for La 5d, Ga 4s and Ga 4p. A shell may have gaps between its marks, so its centre is a mean and needn't be a level. Weight in a distant band can pull a mark far out, and the centre too.", "Densities of states are of both spins, and are converged to about 5%, except beside narrow peaks and in dips. Those at the Fermi level are averaged over about 0.1 eV, so beside a steep edge they take in its tail.", "The rest of the states lies in shells that aren't named, such as most elements' outer s, or in no orbital, as between the atoms. Most metals' empty p shells aren't projected on, so their neighbours' counts and shares take in part of that weight.", "The d shell of La is wide enough to take in part of the neighbours' states, so its weight in the filled states and at the Fermi level can be too high.", "The f shell of La is empty in the free atom, so its count is mixed in from other states, and its weight in the filled states and at the Fermi level depends much on the projection."], "values": {"filled_shells": {"La 5d": {"electrons_per_atom": 2.3, "centre_eV": -2.15, "lower_mark_eV": -5.5, "upper_mark_eV": -0.3}, "La 4f": {"electrons_per_atom": 0.2, "centre_eV": -1.61, "lower_mark_eV": -3.4, "upper_mark_eV": -0.3}, "Ni 3d": {"electrons_per_atom": 8.8, "centre_eV": -1.89, "lower_mark_eV": -2.9, "upper_mark_eV": -1.0}, "Ga 4s": {"electrons_per_atom": 1.2, "centre_eV": -6.9, "lower_mark_eV": -7.9, "upper_mark_eV": -3.5}, "Ga 4p": {"electrons_per_atom": 2.4, "centre_eV": -2.55, "lower_mark_eV": -4.5, "upper_mark_eV": -0.4}}, "states_at_the_fermi_level_per_eV_per_atom": 0.78, "mean_states_per_eV_per_atom_in_ranges_from_the_fermi_level": {"−1.5 to 0 eV": 1.06, "−0.3 to 0 eV": 0.71, "0 to 0.3 eV": 0.8, "0 to 1.5 eV": 0.79}, "shares_at_the_fermi_level_percent": {"La 5d": 37, "Ni 3d": 34, "Ga 4p": 16, "La 4f": 3, "Ga 4s": 1, "the rest": 9}, "states_at_the_fermi_level_per_eV_per_atom_of_its_element": {"La 5d": 0.86, "La 4f": 0.078, "Ni 3d": 0.6, "Ga 4s": 0.033, "Ga 4p": 0.56}}, "structure": {"cell": {"a": 10.28, "b": 4.215, "c": 8.213, "beta": 98.59}, "sites": [["La", "2a", 0, 0, 0], ["La", "4i", 0.3769, 0, 0.6195], ["Ni", "4i", 0.0852, 0, 0.6408], ["Ni", "4i", 0.2566, 0, 0.9124], ["Ga", "4i", 0.3236, 0, 0.2106]], "relaxed_in": "r²SCAN", "starting_structure": "a calculated one from the Materials Project"}, "ground_state": {"method": "r²SCAN", "program": "our DFT code", "energy_above_hull_meV_per_atom": 18, "magnetic_order": "none"}, "notes_on_the_results": {"notes": ["Within 1.5 eV of the Fermi level the density of states, per eV and atom and averaged over about 0.1 eV, is highest (1.99) at the lower end of that range. Within 1.5 eV of the Fermi level it is lowest (0.61) at +0.75 eV."]}, "run_times": {"this_property": ["Our DFT code, r²SCAN single point with density of states (9 atoms, 405 k-points, 2,312-point k-mesh for the density of states): 75 s on 16 vCPUs (Intel Xeon)."]}}